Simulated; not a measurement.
{"formula": "BaAg2SnTeS3", "space_group": "P1", "property": "Mössbauer parameters", "of": {"nucleus": "119Sn"}, "method": {"name": "r²SCAN+rVV10", "program": "dft", "known_error": "In our tests its isomer shifts missed 27 measured ones by 0.12 mm/s on average, and its splittings were typically a quarter off, and too large for tin(II)."}, "notes": ["The parameters are for atoms at rest. Velocities are for the γ ray of 23.87 keV. The splitting has the sign of eQVzz, for the excited level's tabulated quadrupole moment Q of −132 mb (Stone, IAEA, INDC(NDS)-0833, 2021).", "The isomer shift is against CaSnO₃ or SnO₂, from the density at the nucleus by a straight line that is fitted to the measured shifts of 27 sites. How well it ranks similar crystals hasn't been tested.", "Spin–orbit coupling is left out, which can move the gradients at and beside Sn and Te. In our tests it moved some heavy elements' by next to nothing, and Bi's in Bi₂Se₃ by over half.", "The remaining notes are on the crystal's structure and ground state.", "r²SCAN+rVV10 puts Cu's and Ag's filled d levels too high, so such a compound's gap is typically 0.6 to 1.1 eV too narrow, and can close."], "structure": {"cell": {"a": 6.389, "b": 6.461, "c": 6.669, "alpha": 112.55, "beta": 114.4, "gamma": 99.25}, "sites": [["Ag", "1a", 0, 0, 0], ["Ag", "1a", 0.3959, 0.3337, 0.018], ["Ba", "1a", 0.2113, 0.6538, 0.5408], ["Sn", "1a", 0.661, 0.1116, 0.4729], ["Te", "1a", 0.0372, 0.5102, 0.9189], ["S", "1a", 0.2908, 0.143, 0.4709], ["S", "1a", 0.6545, 0.1035, 0.1055], ["S", "1a", 0.7195, 0.7677, 0.5132]], "relaxed_in": "r²SCAN+rVV10", "starting_structure": "a calculated one from the Open Quantum Materials Database"}, "values": {"sites": {"Sn": {"isomer_shift_mm_per_s": 1.48, "quadrupole_splitting_mm_per_s": -0.21, "Vzz_1e21_V_per_m2": 2.34, "asymmetry": 0.67, "Vzz_axis": "at 66° to its shortest bond (to S)"}}}, "ground_state": {"method": "r²SCAN+rVV10", "program": "dft", "energy_above_hull_meV_per_atom": 56, "magnetic_order": "none"}, "notes_on_the_results": {"notes": ["By Löwdin's projections, Sn's valence shell holds 1.21 s and 2.06 p electrons, of which the p orbital along the axis of Vzz holds 0.72 electrons, and the two across it 0.67 each on average. These counts move charge from anions to cations, so they compare only between sites with like neighbours, and to about 0.03 electron. In our tests an imbalance of under 0.2 electron followed the gradient poorly. In a few test crystals an s electron was worth about +3.6 mm/s of shift, and a p electron −0.4."]}, "run_times": {"this_property": ["r²SCAN+rVV10 single point with electric field gradients (8 atoms, 180 k-points): 16 s on 16 vCPUs (AMD EPYC).", "r²SCAN+rVV10 single point (8 atoms, 180 k-points): 25 s on 16 vCPUs (AMD EPYC).", "Together these used 11 vCPU-minutes."]}}